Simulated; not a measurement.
{"material": "amorphous Al₀.₇Zr₀.₃O₁N₀.₄₃ on GaN", "family": "amorphous insulators on GaN and silicon carbide", "design": {"channel": "GaN", "host": "Al", "guest": "Zr", "share": 0.3, "nitrogen": 0.3}, "what": "one cell of amorphous Al₀.₇Zr₀.₃O₁N₀.₄₃", "formula": "Al35Zr15N21O51", "method": "Quenched from the melt with the learned potential PET-MAD, which also gave the vibrations, and relaxed with its cell in r²SCAN (our DFT code). The gap with vibrations is from one snapshot, so its difference from the gap at rest is noisy. A gap is at Γ. It passes over one filled level for every 20 anions, and up to as many empty ones that are spread over fewer than ten atoms. The optical permittivity is from r²SCAN in VASP.", "check_against_measurements": {"summary": "Barriers for holes were compared with 18 photoemission values from three groups, mostly of simple oxides on GaN. A change of insulator within one group's values was 0.63 eV off, against 1.03 eV for predicting no change, but among the metal oxides alone it was hardly better than predicting no change. Barriers for electrons failed the same check (1.6 eV off, no better than no change), and oxynitrides, the interface's own dipole and the other properties are unchecked.", "properties": {"barrier for holes": {"bar": "missed, with an error in a change of 0.63 eV, where 0.5 was allowed and predicting no change gives 1.03", "least_change_taken_as_resolved": "0.65 eV"}}, "failed": {"barrier for electrons": "an error in a change of 1.63 eV, against a bar of 0.50 and 1.60 for predicting no change"}}, "known_limit": "Against 12 measured cases on GaN and SiC, ten of this method's conduction edges were within about 0.8 eV, as often high as low. MgO's was about 3 eV too low, and that of an oxide of Al and Ti 1.5 eV too high. So a change in the barrier for electrons between insulators was no better than predicting none.", "caveats": ["By our own rule, a cell is partly crystallised if its cations' strongest Bragg peak is over half a perfect crystal's. Glassy ones have 0.15 to 0.4 of it, and some lie between.", "The hybrid's gaps of these glasses can miss those of real films by about 2 eV either way. Silica's is 9.9 eV against a measured 8.9 (Afanas'ev and Stesmans, 2000), and MgO's barriers on GaN are 2.3 eV for holes and 0.1 for electrons, against a measured 1.2 and 2.8 (Supardan and colleagues, 2019)."], "quench_ps": 13.8, "partly_crystallised": false, "density_g_cm3": 3.735, "optical_permittivity_zz": 3.748, "gap_ev": {"r2scan": 3.534, "hse06": 4.444, "dielectric_dependent_pbe0": 5.336, "dielectric_dependent_pbe0_with_vibrations": 5.27}, "cations": {"Al": {"anions_around": 4.229, "median_bond_angstrom": 1.825}, "Zr": {"anions_around": 5.933, "median_bond_angstrom": 2.139}}, "largest_force_left_ev_angstrom": 0.034, "structure_from_learned_potential": {"lattice_angstrom": [[11.536, 0.0, 0.0], [0.0, 11.536, 0.0], [0.0, 0.0, 11.536]], "sites_fractional": [["O", 0.1998, 0.8211, 0.5613], ["Zr", 0.9627, 0.9733, 0.7662], ["O", 0.0837, 0.4413, 0.4087], ["Zr", 0.1684, 0.1877, 0.7953], ["Zr", 0.3408, 0.5393, 0.5432], ["Al", 0.3328, 0.8574, 0.1915], ["Al", 0.1349, 0.7563, 0.1643], ["O", 0.4022, 0.1935, 0.3417], ["N", 0.4346, 0.8261, 0.459], ["O", 0.971, 0.0914, 0.0603], ["Al", 0.5222, 0.9276, 0.3617], ["Al", 0.5648, 0.0163, 0.9773], ["Zr", 0.2917, 0.3224, 0.3299], ["Al", 0.8336, 0.0258, 0.0973], ["O", 0.4089, 0.7136, 0.2303], ["O", 0.5688, 0.4245, 0.0605], ["Al", 0.2783, 0.7859, 0.4329], ["O", 0.2065, 0.7899, 0.7966], ["Al", 0.8745, 0.5621, 0.7854], ["O", 0.6304, 0.2606, 0.869], ["O", 0.4782, 0.1383, 0.5973], ["Al", 0.8641, 0.0175, 0.4548], ["Al", 0.5474, 0.4052, 0.2197], ["Zr", 0.0414, 0.161, 0.2929], ["Al", 0.4953, 0.705, 0.3618], ["Al", 0.1263, 0.5849, 0.3657], ["Al", 0.9009, 0.7533, 0.1143], ["Zr", 0.3949, 0.4637, 0.9521], ["O", 0.0618, 0.4048, 0.086], ["O", 0.5036, 0.5841, 0.4599], ["O", 0.9474, 0.3263, 0.5397], ["O", 0.8388, 0.2875, 0.0315], ["Al", 0.1679, 0.2785, 0.055], ["O", 0.4328, 0.9636, 0.2367], ["O", 0.2151, 0.121, 0.0117], ["N", 0.0157, 0.0085, 0.4094], ["O", 0.7331, 0.2549, 0.6776], ["Al", 0.4626, 0.8065, 0.6178], ["O", 0.6098, 0.8038, 0.3198], ["N", 0.4838, 0.1264, 0.0606], ["N", 0.1817, 0.577, 0.642], ["O", 0.769, 0.6894, 0.7858], ["Al", 0.0815, 0.9151, 0.3036], ["Al", 0.9364, 0.3863, 0.3987], ["Al", 0.659, 0.3737, 0.7643], ["Al", 0.5159, 0.1862, 0.4611], ["N", 0.1387, 0.0379, 0.684], ["Zr", 0.7906, 0.7655, 0.6243], ["O", 0.1771, 0.2546, 0.2122], ["O", 0.1253, 0.2024, 0.4584], ["N", 0.5851, 0.0721, 0.3643], ["O", 0.5805, 0.87, 0.9962], ["O", 0.0015, 0.8227, 0.2114], ["O", 0.8181, 0.4788, 0.3914], ["Al", 0.0728, 0.0763, 0.5422], ["O", 0.7324, 0.6708, 0.4808], ["Al", 0.9369, 0.1982, 0.9526], ["Al", 0.3582, 0.1706, 0.9746], ["Zr", 0.1289, 0.5475, 0.0052], ["O", 0.826, 0.4888, 0.1374], ["N", 0.9037, 0.1356, 0.8151], ["O", 0.835, 0.8802, 0.0541], ["N", 0.0526, 0.7045, 0.0237], ["O", 0.8165, 0.0592, 0.2451], ["O", 0.5132, 0.4545, 0.8125], ["Al", 0.1356, 0.4706, 0.7569], ["O", 0.8035, 0.6761, 0.0167], ["O", 0.7932, 0.1593, 0.4474], ["N", 0.7179, 0.0812, 0.996], ["N", 0.9535, 0.837, 0.6505], ["O", 0.0147, 0.5228, 0.8417], ["O", 0.818, 0.7015, 0.2501], ["Al", 0.4431, 0.0674, 0.7228], ["O", 0.6298, 0.5249, 0.2782], ["N", 0.2273, 0.8621, 0.0672], ["N", 0.1425, 0.3238, 0.695], ["Al", 0.7145, 0.1548, 0.3129], ["Al", 0.7793, 0.5544, 0.264], ["O", 0.1159, 0.029, 0.2054], ["O", 0.0274, 0.6804, 0.4255], ["Al", 0.1223, 0.3404, 0.5375], ["O", 0.3437, 0.1384, 0.8199], ["O", 0.9193, 0.0818, 0.5965], ["N", 0.6223, 0.2575, 0.2231], ["O", 0.0731, 0.2612, 0.9287], ["Zr", 0.0528, 0.6998, 0.5904], ["Al", 0.1215, 0.0074, 0.0532], ["Al", 0.3233, 0.5823, 0.2211], ["O", 0.6076, 0.7837, 0.6649], ["Zr", 0.5794, 0.6163, 0.7538], ["Al", 0.2724, 0.652, 0.7577], ["Al", 0.2304, 0.9052, 0.6852], ["Al", 0.8456, 0.221, 0.5818], ["N", 0.2141, 0.8329, 0.2993], ["N", 0.2468, 0.5326, 0.8613], ["N", 0.3923, 0.4385, 0.2528], ["Zr", 0.6537, 0.2418, 0.0454], ["Al", 0.1457, 0.8118, 0.9398], ["O", 0.79, 0.8873, 0.464], ["N", 0.3085, 0.3219, 0.9878], ["Al", 0.4893, 0.1164, 0.2295], ["N", 0.4115, 0.6638, 0.683], ["N", 0.2761, 0.6215, 0.4085], ["O", 0.5785, 0.3301, 0.4602], ["O", 0.5928, 0.652, 0.924], ["O", 0.2791, 0.3781, 0.4994], ["Al", 0.9187, 0.368, 0.1364], ["Zr", 0.7059, 0.5313, 0.9948], ["O", 0.5563, 0.0366, 0.8216], ["O", 0.3834, 0.9259, 0.687], ["O", 0.9073, 0.6071, 0.6414], ["Zr", 0.65, 0.4852, 0.4717], ["O", 0.0662, 0.9415, 0.9128], ["O", 0.7827, 0.9295, 0.7971], ["Al", 0.7501, 0.7744, 0.3689], ["Zr", 0.7265, 0.1142, 0.8093], ["Zr", 0.7211, 0.8099, 0.9266], ["O", 0.3071, 0.571, 0.0664], ["O", 0.157, 0.6035, 0.2142], ["O", 0.6518, 0.4875, 0.6456], ["N", 0.7626, 0.4673, 0.8482], ["N", 0.9294, 0.2933, 0.2729]]}, "structure_after_r2scan": {"lattice_angstrom": [[11.323, -0.055, -0.009], [-0.055, 11.651, 0.061], [-0.009, 0.061, 11.536]], "sites_fractional": [["O", 0.2015, 0.8197, 0.5612], ["Zr", 0.9636, 0.972, 0.7662], ["O", 0.0857, 0.4389, 0.4033], ["Zr", 0.1629, 0.1861, 0.7964], ["Zr", 0.34, 0.5378, 0.5428], ["Al", 0.337, 0.8561, 0.1912], ["Al", 0.1353, 0.7576, 0.1649], ["O", 0.4002, 0.1934, 0.3403], ["N", 0.4389, 0.8255, 0.4593], ["O", 0.974, 0.0949, 0.0625], ["Al", 0.5271, 0.9289, 0.362], ["Al", 0.5649, 0.017, 0.9777], ["Zr", 0.2847, 0.3185, 0.3321], ["Al", 0.8349, 0.0254, 0.0958], ["O", 0.4113, 0.7121, 0.2322], ["O", 0.5665, 0.4259, 0.0625], ["Al", 0.2802, 0.7847, 0.4327], ["O", 0.2065, 0.7878, 0.7971], ["Al", 0.8718, 0.5641, 0.7852], ["O", 0.6283, 0.261, 0.8685], ["O", 0.4788, 0.1368, 0.5949], ["Al", 0.864, 0.0154, 0.4606], ["Al", 0.5446, 0.4041, 0.2215], ["Zr", 0.0282, 0.1532, 0.2864], ["Al", 0.5001, 0.7065, 0.3631], ["Al", 0.1238, 0.5842, 0.3653], ["Al", 0.9005, 0.7553, 0.1121], ["Zr", 0.3948, 0.4642, 0.9529], ["O", 0.0636, 0.4067, 0.0882], ["O", 0.5052, 0.5847, 0.4599], ["O", 0.9475, 0.327, 0.5389], ["O", 0.8389, 0.289, 0.0301], ["Al", 0.1692, 0.2802, 0.0565], ["O", 0.4356, 0.9636, 0.2372], ["O", 0.215, 0.1227, 0.0071], ["N", 0.0165, 0.0057, 0.4108], ["O", 0.7338, 0.2549, 0.6788], ["Al", 0.4633, 0.8064, 0.6188], ["O", 0.6137, 0.8069, 0.3166], ["N", 0.4851, 0.1262, 0.0611], ["N", 0.1789, 0.5742, 0.6439], ["O", 0.7694, 0.6905, 0.7872], ["Al", 0.0832, 0.914, 0.3048], ["Al", 0.9363, 0.3834, 0.3957], ["Al", 0.6564, 0.3736, 0.7638], ["Al", 0.5173, 0.1859, 0.459], ["N", 0.1408, 0.0365, 0.6835], ["Zr", 0.791, 0.7625, 0.6219], ["O", 0.1704, 0.2506, 0.2116], ["O", 0.1223, 0.2028, 0.4568], ["N", 0.5888, 0.0741, 0.3631], ["O", 0.577, 0.8716, 0.9954], ["O", 0.001, 0.825, 0.2104], ["O", 0.8212, 0.4801, 0.3898], ["Al", 0.0762, 0.0759, 0.5407], ["O", 0.7323, 0.6706, 0.4776], ["Al", 0.9381, 0.2003, 0.9539], ["Al", 0.3604, 0.1728, 0.9717], ["Zr", 0.128, 0.55, 0.0075], ["O", 0.8276, 0.491, 0.1357], ["N", 0.9111, 0.1366, 0.8156], ["O", 0.8337, 0.8818, 0.0523], ["N", 0.0519, 0.7066, 0.0247], ["O", 0.8249, 0.0637, 0.2438], ["O", 0.5099, 0.4529, 0.8113], ["Al", 0.1322, 0.4682, 0.7598], ["O", 0.7997, 0.6791, 0.0161], ["O", 0.7969, 0.1575, 0.4483], ["N", 0.719, 0.0842, 0.9972], ["N", 0.9558, 0.8353, 0.6528], ["O", 0.0111, 0.5234, 0.8435], ["O", 0.8186, 0.7004, 0.2479], ["Al", 0.4425, 0.0678, 0.7219], ["O", 0.6289, 0.5236, 0.2776], ["N", 0.23, 0.8632, 0.0672], ["N", 0.1398, 0.3226, 0.6973], ["Al", 0.7206, 0.1596, 0.311], ["Al", 0.7805, 0.5546, 0.2622], ["O", 0.1182, 0.027, 0.2061], ["O", 0.0236, 0.6775, 0.4249], ["Al", 0.1206, 0.3379, 0.5389], ["O", 0.3438, 0.1416, 0.8171], ["O", 0.9198, 0.0802, 0.5989], ["N", 0.622, 0.2588, 0.2217], ["O", 0.0743, 0.2672, 0.9299], ["Zr", 0.054, 0.6985, 0.5888], ["Al", 0.1268, 0.0064, 0.0543], ["Al", 0.324, 0.5815, 0.2225], ["O", 0.6093, 0.7837, 0.6684], ["Zr", 0.5795, 0.6135, 0.7531], ["Al", 0.2706, 0.6498, 0.7583], ["Al", 0.2299, 0.9031, 0.6852], ["Al", 0.847, 0.2197, 0.5828], ["N", 0.2161, 0.8312, 0.2986], ["N", 0.2446, 0.5319, 0.8634], ["N", 0.3873, 0.4367, 0.2574], ["Zr", 0.6503, 0.2431, 0.0453], ["Al", 0.147, 0.8129, 0.9404], ["O", 0.7898, 0.8853, 0.4647], ["N", 0.3136, 0.3213, 0.9928], ["Al", 0.4897, 0.1166, 0.2295], ["N", 0.4111, 0.6625, 0.6811], ["N", 0.2745, 0.6227, 0.4107], ["O", 0.5805, 0.3295, 0.4583], ["O", 0.5864, 0.6511, 0.9226], ["O", 0.2786, 0.3764, 0.5022], ["Al", 0.9171, 0.3693, 0.1354], ["Zr", 0.7029, 0.5334, 0.9955], ["O", 0.557, 0.0379, 0.8219], ["O", 0.3853, 0.9255, 0.6873], ["O", 0.9036, 0.6082, 0.6405], ["Zr", 0.6516, 0.4844, 0.4708], ["O", 0.0674, 0.9421, 0.9144], ["O", 0.7817, 0.9335, 0.7998], ["Al", 0.7547, 0.7738, 0.3668], ["Zr", 0.7288, 0.1171, 0.8113], ["Zr", 0.7169, 0.8103, 0.9245], ["O", 0.309, 0.5709, 0.0681], ["O", 0.1556, 0.6059, 0.2146], ["O", 0.6497, 0.4855, 0.6444], ["N", 0.757, 0.4708, 0.8485], ["N", 0.921, 0.2919, 0.2715]]}, "run_times": ["r²SCAN and HSE06 on the channel's crystal in our DFT code (4 atoms): 11 s on 16 vCPUs (Intel Xeon).", "melt, quench and vibrations of the glass with PET-MAD, 6 runs (122 atoms): 2,554 to 2,665 s each on 4 vCPUs (AMD EPYC).", "r²SCAN relaxation of the glass in our DFT code, 6 runs (122 atoms): 115 to 336 s each on 16 vCPUs (AMD EPYC, Intel Xeon).", "levels of the glass in our DFT code, once with HSE06 and twice with dielectric-dependent PBE0, 6 runs (122 atoms): 195 to 319 s each on 16 vCPUs (AMD EPYC, Intel Xeon).", "melt and quench of the insulator on the channel with PET-MAD, 10 runs (305 atoms): 1,423 to 2,037 s each on 16 vCPUs (AMD EPYC).", "r²SCAN relaxation of the stack in our DFT code, 10 runs (395 atoms): 333 to 900 s each on 16 vCPUs (AMD EPYC, Intel Xeon)."]}